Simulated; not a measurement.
{"formula": "LiTlUSe3", "space_group": "Cmcm", "property": "relaxed structure and formation energy", "method": {"name": "r²SCAN+rVV10", "program": "dft", "known_error": "On compounds of Pa to Cm in our tests, with or without rVV10, it missed over 50 measured formation enthalpies by 0.07 to 0.08 eV per atom and 147 volumes by 2.2% on average. Its competing phases and elements may have used any of our builds. Put on one zero, their energies agreed within 0.13 meV per atom in nine of ten, but about one magnetic run in fifty ended in another state."}, "notes": ["A learned potential took the relaxation's first steps, and DFT finished it. No distortion of lower symmetry was looked for, except any that an order of spins or orbitals brings, so the crystal may be unstable against one.", "The values with spin–orbit coupling rest on a further run, with no atom moved and the spins started along c. All the others leave it out. With Pa to Cm we haven't tested the coupling's effect on the formation energy against measurement, and it can differ much between functionals and between programs.", "The hull is built from a list of measured and predicted phases of these elements, in the same method. Most of those were relaxed by a learned potential and then loosely by DFT, which in a few left the potential's cell as it was.", "In our tests the cohesive energies of Th to Cm missed by up to 1 eV per atom.", "Without spin–orbit coupling, which lowers free atoms of Tl, Pb, Bi and Po, the cohesive energy is too high.", "A label such as Se1 counts that element's sites, in the structure's order.", "The formation energy is relative to bcc Li, hcp Tl, α-U and trigonal Se.", "Our list of phases has no other structure of this formula, so none was compared.", "A partly filled 5f shell has several states in r²SCAN, and a calculation can end in one that is up to 0.1 eV per atom above the lowest, with another gap and another ranking of the magnetic orders.", "The moments on uranium are the spins alone, without the orbital moment, which opposes the spin and is usually as large or larger. The real moments on uranium, and their order, may be quite different, or they may vanish.", "Uranium has no stable isotope, so this crystal is radioactive.", "Its gap is called direct or indirect in the zone of the magnetic cell, which is twice as large as the crystal's primitive cell and folds its bands. r²SCAN puts the filled 5f levels of uranium too high and the empty ones too low, so the real gap may be much wider than r²SCAN's.", "With spin–orbit coupling a gap in r²SCAN+rVV10 is usually too narrow, so it needn't be nearer the real one than the gap without.", "r²SCAN+rVV10 can choose the wrong magnetic order, or give one to a crystal that really has none."], "caution": "Some of these results are doubtful; see the notes after them.", "structure": {"cell": {"a": 4.239, "b": 13.754, "c": 10.988}, "sites": [["Li", "4c", 0, 0.456, 0.25], ["Tl", "4c", 0, 0.7378, 0.25], ["U", "4a", 0, 0, 0], ["Se", "4c", 0, 0.0585, 0.25], ["Se", "8f", 0, 0.3684, 0.0494]], "relaxed_in": "r²SCAN+rVV10", "before_relaxation": {"source": "a calculated one from the Open Quantum Materials Database", "space_group": "Cmcm", "cell": {"a": 4.198, "b": 14.125, "c": 11.005}, "sites": [["Li", "4c", 0, 0.4535, 0.25], ["Tl", "4c", 0, 0.7366, 0.25], ["U", "4a", 0, 0, 0], ["Se", "4c", 0, 0.0554, 0.25], ["Se", "8f", 0, 0.3705, 0.0477]]}}, "values": {"formation_energy_eV_per_atom": -1.248, "energy_above_hull_meV_per_atom": 16, "cohesive_energy_eV_per_atom": 4.26, "band_gap_eV": 0.7, "gap_is_direct": false, "least_direct_gap_eV": 0.76, "density_g_per_cm3": 7.12, "volume_Å3_per_atom": 26.69, "magnetic_order": "antiferromagnetic", "kind_of_order_is_decided_in_this_method": true, "net_moment_μB_per_formula_unit": 0.0, "formation_energy_with_spin_orbit_eV_per_atom": -1.223, "band_gap_with_spin_orbit_eV": 0.58, "dimensions_of_bonding": 3, "is_polar": false, "nearest_neighbours_Å": {"Li–Se": 2.51, "U–Se": 2.84, "Tl–Se": 3.25}, "neighbours": {"Li": "4 Se (2 at 2.51 and 2 at 2.55 Å) [LiSe₄ tetrahedron, angles 105 to 123°]", "Tl": "8 Se (2 at 3.25, 4 at 3.55 and 2 at 3.60 Å)", "U": "6 Se (4 at 2.84 and 2 at 2.86 Å) [USe₆ octahedron, angles 83 to 97°]", "Se1": "2 Li at 2.55 Å (113° apart), 2 U at 2.86 Å and 2 Tl at 3.25 Å", "Se2": "1 Li at 2.51 Å, 2 U at 2.84 Å and 3 Tl (2 at 3.55 and 1 at 3.60 Å)"}, "shortest_distances_of_other_pairs_Å": {"Li–U": 3.52, "Li–Tl": 3.67}, "lowest_mixture_of_other_formulas": [{"formula": "Li2USe3", "space_group": "C2/m", "share_of_atoms": 0.5, "formation_energy_eV_per_atom": -1.497, "structure_is_by_analogy": true}, {"formula": "Tl2USe3", "space_group": "Fddd", "share_of_atoms": 0.5, "formation_energy_eV_per_atom": -1.031, "structure_is_from": "Alexandria"}], "energy_above_that_mixture_meV_per_atom": 16}, "notes_on_the_results": {"notes": ["Through its 4 Se, Li shares edges with 3 Tl and 4 U, and corners with 2 Li (Li–Se–Li 113°) and 4 Tl. Through its 8 Se, Tl shares faces with 2 Tl, edges with 3 Li, 4 Tl and 6 U, and corners with 4 Li and 4 U. Through its 6 Se, U shares edges with 4 Li, 6 Tl and 2 U, and corners with 4 Tl and 2 U (U–Se–U 147°).", "In its magnetic order, a distortion shifts atoms by up to 0.02 Å, which is averaged out in the structure that is given.", "Spin–orbit coupling changes the gap by at most a third, and on average narrows the direct gaps by under a third of the least one, so the bands are taken not to be inverted by it. Its band edges weren't searched for again with spin–orbit coupling, so its gap with that may be too wide."]}, "run_times": {"relaxation_and_ground_state": ["The learned potential PET-OMat, first guess at the structure, which DFT may not use (12 atoms): 6 s on 4 vCPUs (AMD EPYC).", "r²SCAN+rVV10 single point, 2 runs (12 atoms): 19 s (120 k-points, light settings) and 62 s (48 k-points, spin-polarised) on 4 vCPUs (Intel Xeon).", "r²SCAN+rVV10 single point, 14 runs (spin-polarised, light settings): from 9 s (12 atoms, 108 k-points) to 97 s (24 atoms, 90 k-points) on 16 vCPUs, summing to 7.9 min.", "r²SCAN+rVV10 relaxation, 2 runs (12 atoms, spin-polarised): 68 s (288 k-points, 2 steps) and 6.4 min (144 k-points, 12 steps) on 16 vCPUs.", "r²SCAN+rVV10 relaxation, 3 runs (24 atoms, spin-polarised): from 7.0 min (72 k-points, 2 steps) to 19 min (36 k-points, 10 steps) on 32 vCPUs (Intel Xeon), summing to 44 min.", "r²SCAN+rVV10 relaxation, with its SCF unconverged, 2 runs (24 atoms, spin-polarised): 3.4 min (36 k-points) and 8.1 min (144 k-points) on 16 vCPUs (Intel Xeon).", "r²SCAN+rVV10 single point (24 atoms, 60 k-points, spin-polarised): 8.1 min on 16 vCPUs (Intel Xeon).", "r²SCAN+rVV10 single point with band energies, 3 runs (24 atoms, spin-polarised): from 38 s (20 k-points, bands at 13 k-points) to 2.0 min (144 k-points, bands at 98 k-points) on 16 vCPUs (Intel Xeon), summing to 4.1 min.", "r²SCAN+rVV10+SOC single point with band energies (24 atoms, 20 k-points, bands at 13 k-points): 89 s on 16 vCPUs (Intel Xeon).", "Together these used 34 vCPU-hours."]}}